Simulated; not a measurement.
{"formula": "Ba3CaSb2O9", "space_group": "C2/c", "property": "elastic stiffness", "method": {"name": "r²SCAN, from the stresses under small strains with the atoms relaxed, at 0 K", "program": "dft", "known_error": "In our tests of r²SCAN on semiconductors and insulators without moments, the bulk modulus was typically 6% from the measured one (167 crystals), and the shear modulus 4%, mostly too high (57)."}, "notes": ["The values leave out spin–orbit coupling.", "The remaining notes are on the crystal's structure and ground state.", "The gap in r²SCAN is typically 20 to 30% too narrow, by our tests."], "caution": "Some of these results are doubtful; see the notes after them.", "structure": {"cell": {"a": 6.023, "b": 10.402, "c": 14.898, "beta": 92.04}, "sites": [["Ba", "4e", 0, 0.0066, 0.25], ["Ba", "8f", 0.0094, 0.3331, 0.5917], ["Ca", "4a", 0, 0, 0], ["Sb", "8f", 0.0201, 0.3339, 0.1544], ["O", "4e", 0, 0.4803, 0.25], ["O", "8f", 0.0448, 0.1729, 0.0914], ["O", "8f", 0.1939, 0.4111, 0.4285], ["O", "8f", 0.2165, 0.2624, 0.2632], ["O", "8f", 0.2217, 0.0888, 0.8964]], "relaxed_in": "r²SCAN", "starting_structure": "a measured one from the Crystallography Open Database"}, "values": {"bulk_modulus_GPa": null, "shear_modulus_GPa": null, "young_modulus_GPa": null, "poisson_ratio": null, "elastically_stable": null, "elastic_constants_GPa": null, "density_g_per_cm3": 5.98}, "ground_state": {"method": "r²SCAN", "program": "dft", "energy_above_hull_meV_per_atom": 0, "magnetic_order": "none"}, "notes_on_the_results": {"notes": ["A strain of about 1% moves atoms by up to 0.30 Å, too far for the stresses to be taken as linear in it, so there are no reliable elastic constants. The crystal is very soft along that motion, or unstable. Atoms of the site O2, counting that element's sites in the structure's order, move furthest, one of them roughly along [2−11], under the strain ε₂ = +1%, ε₄ = −1.5% (x along a and y in the plane of a and b).", "A linear fit to the stresses all the same gives, in GPa, C₁₁ = 163, C₁₂ = 66.3, C₁₃ = 68.0, C₂₂ = 161, C₂₃ = 65.2, C₃₃ = 203, C₄₄ = 3.5, C₅₅ = 35.8, C₆₆ = 50.9, C₁₅ = 7.0, C₂₅ = −2.0, C₃₅ = 0.2, C₄₆ = 5.6 (atoms relaxed under strains of about 1%, x along a and y in the plane of a and b). Hill's mean of those gives a bulk modulus of 102 GPa and a shear modulus of 25.6 GPa. These numbers may be far off, and don't count as results."]}, "run_times": {"this_property": ["r²SCAN relaxation in a fixed cell for the elastic constants, 8 runs (30 atoms, 42 k-points): from 26 s (5 steps) to 2.1 min (9 steps) on 16 vCPUs (AMD EPYC), summing to 8.8 min."]}}